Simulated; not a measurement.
{"formula": "Na2BaNiH8", "space_group": "P-3m1", "property": "effective masses", "method": {"name": "r²SCAN without spin–orbit coupling or phonons, as the bare bands' conductivity masses, averaged over each edge's carriers at 300 K", "program": "The DFT code and BoltzTraP2 26.3.1", "known_error": "We have no test on the edges of a gap that may lie between d levels, whose masses depend strongly on the functional."}, "notes": ["A carrier's mass is the harmonic mean over directions.", "The distance to the next band is the least at one k-point, among the states within 0.1 eV of the edge."], "caution": "Some of these results are doubtful; see the notes after them.", "structure": {"cell": {"a": 4.835, "c": 7.31}, "sites": [["Na", "2d", "1/3", "2/3", 0.369], ["Ba", "1a", 0, 0, 0], ["Ni", "1b", 0, 0, 0.5], ["H", "2d", "1/3", "2/3", 0.0735], ["H", "6i", 0.1436, 0.8564, 0.62]], "relaxed_in": "r²SCAN", "starting_structure": "a calculated one from the Alexandria database"}, "values": {"electron_mass_mₑ": 0.6, "electron_masses_by_direction_mₑ": {"in the ab plane": 0.63, "along c": 0.54}, "electron_density_of_states_mass_mₑ": 1.2, "effective_density_of_conduction_states_at_300_K_per_cm3": 3.4e+19, "conduction_bottom_at": "M", "distance_to_the_next_conduction_band_eV": 1.51, "hole_mass_mₑ": 0.73, "hole_masses_by_direction_mₑ": {"in the ab plane": 0.5, "along c": 7.6}, "hole_density_of_states_mass_mₑ": 1.1, "effective_density_of_valence_states_at_300_K_per_cm3": 2.8e+19, "valence_top_at": "Γ", "distance_to_the_next_valence_band_eV": 2.24}, "ground_state": {"method": "r²SCAN", "program": "dft", "energy_above_hull_meV_per_atom": 26, "magnetic_order": "none"}, "notes_on_the_results": {"notes": ["The gap of these bands, 1.00 eV, is well under HSE06's with spin–orbit coupling, 1.70, but HSE06 can overstate the gaps of such compounds, so either may be the nearer.", "The remaining notes are on the crystal's structure and ground state.", "At its size, the gap in r²SCAN is typically 20 to 40% too narrow, by our tests, and can be under half the real one."]}, "run_times": {"this_property": ["r²SCAN single point with band energies (12 atoms, 240 k-points, bands at 54 k-points): 9 s on 4 vCPUs (Intel Xeon).", "r²SCAN single point with band energies, 4 runs (12 atoms, 240 k-points): from 5 s (bands at 198 k-points) to 15 s (bands at 320 k-points) on 16 vCPUs (Intel Xeon), summing to 32 s.", "BoltzTraP2, band interpolation and Boltzmann transport (12 atoms, 2 bands, 462 irreducible k-points): 5 s on 4 vCPUs (AMD EPYC).", "Together these used 9.5 vCPU-minutes."]}}